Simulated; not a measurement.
{"formula": "Eu3TcO6", "space_group": "R-3", "property": "Bader charges", "method": {"name": "r²SCAN, with Bader's analysis of the density", "program": "our DFT code", "known_error": "In our tests on over 100 crystals, our DFT code's and VASP's mean charges of an element differed by 0.01 e in the median, and by about 0.3 e at most, in perchlorates, where our DFT code's match a calculation with all the electrons."}, "notes": ["A Bader charge is not an oxidation state: in a salt it's usually smaller, and in an alloy it also counts how the atoms share the space.", "Our own script averages the atoms' charges, and gives any maximum of the density on a bond between two like atoms of a non-metal or metalloid to those atoms.", "Electrons between the atoms, as in an electride, count as an atom's unless the density has a maximum there.", "The remaining notes are on the crystal's structure and ground state.", "r²SCAN can make the volume of a compound of divalent Eu 5% too small. It also binds trivalent Eu too weakly, by about 0.6 eV for each Eu atom beyond its usual error, in our test against measurement.", "r²SCAN can give a metal moments that are too large, or that the real one lacks, and can choose the wrong order."], "caution": "The crystal's structure or ground state is in some doubt; see the notes after the results.", "structure": {"cell": {"a": 9.671, "c": 11.073}, "sites": [["Eu", "18f", 0.0421, 0.2678, 0.2026], ["Tc", "3a", 0, 0, 0], ["Tc", "3b", 0, 0, 0.5], ["O", "18f", 0.0276, 0.1804, 0.8921], ["O", "18f", 0.0301, 0.1952, 0.4049]], "relaxed_in": "r²SCAN", "starting_structure": "a guess, made by putting other elements into another crystal's structure, and relaxing or resizing it with learned potentials"}, "values": {"mean_charges_e": {"Eu": 1.9, "Tc": 2.11, "O": -1.3}, "mean_basin_volumes_Å3": {"Eu": 16.8, "Tc": 10.9, "O": 14.7}}, "ground_state": {"method": "r²SCAN", "program": "our DFT code", "energy_above_hull_meV_per_atom": 0, "magnetic_order": "ferromagnetic", "kind_of_order_is_decided_in_this_method": false}, "notes_on_the_results": {"notes": ["The remaining notes are on the crystal's structure and ground state.", "Its Eu has a moment of about 6 μB, which marks it as trivalent, or nearly so. The real trivalent ion has no moment in its ground state, since its orbital moment, which is left out here, cancels its spin. r²SCAN also puts its one empty majority-spin 4f level at or just above the Fermi level, which closes any real gap or makes it far too narrow.", "The magnetic order is undecided, since the lowest states are too close to rank with confidence.", "r²SCAN puts europium's filled 4f states too high, which often closes a gap, and then makes its magnetic order unreliable. In that functional the crystal's electrons nearly fill whole bands, so the real one may well be a semiconductor."]}, "run_times": {"this_property": ["Our DFT code, r²SCAN single point with Bader charges (20 atoms, 324 k-points, spin-polarised): 5.8 min on 16 vCPUs (Intel Xeon)."]}}